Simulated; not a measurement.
{"formula": "CuZnRhF6", "space_group": "P4_2nm", "property": "band gap", "method": {"name": "HSE06, without phonons or spin–orbit coupling, but for the values that name the coupling", "program": "dft", "known_error": "In our tests on 13 compounds of Ru, Rh or Os without moments, to which it gave under 2.3 eV, HSE06's gap was always wider than the measured one, by 0.35 eV on average."}, "values": {"band_gap_eV": 1.28, "gap_type": "indirect", "valence_top_at": "X", "conduction_bottom_at": "A", "least_direct_gap_eV": 1.36, "least_direct_gap_at": "A", "band_gap_with_spin_orbit_eV": 1.27}, "structure": {"cell": {"a": 4.752, "c": 9.571}, "sites": [["Cu", "2a", 0, 0, 0], ["Zn", "2a", 0, 0, 0.3305], ["Rh", "2a", 0, 0, 0.665], ["F", "4c", 0.1915, 0.1915, 0.5018], ["F", "4c", 0.1997, 0.1997, 0.825], ["F", "4c", 0.1996, 0.1996, 0.1688]], "relaxed_in": "r²SCAN", "starting_structure": "a calculated one from the Alexandria database"}, "ground_state": {"method": "r²SCAN", "program": "dft", "energy_above_hull_meV_per_atom": 97, "band_gap_eV": 0.48, "magnetic_order": "none"}, "notes_on_the_results": {"notes": ["The gap with spin–orbit coupling is HSE06's, less the 0.01 eV that the coupling takes from the gap in r²SCAN on this structure."]}, "run_times": {"this_property": ["HSE06 single point with band energies (18 atoms, 64 k-points, bands at 1 k-point): 36 s on 16 vCPUs (AMD EPYC).", "r²SCAN+SOC single point with band energies (18 atoms, 64 k-points, with a search for the band edges over many further k-points): 40 s on 16 vCPUs (AMD EPYC).", "Together these used 20 vCPU-minutes.", "Of these, the runs added for a study of the band edges with spin–orbit coupling (methods run: r²SCAN+SOC) used 11 vCPU-minutes.", "A calculation may also rest on runs that weren't added for it."]}}